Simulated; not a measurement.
{"formula": "NiRu2Ir6", "space_group": "C2/m", "property": "relaxed structure and formation energy", "method": {"name": "r²SCAN", "program": "dft", "known_error": "On alloys and other crystals with few anions or none in our tests, it missed measured formation enthalpies by 0.05 eV per atom and volumes by 1.5% on average. Its competing phases and elements may have used any of our builds. Put on one zero, their energies agreed within 0.13 meV per atom in nine of ten, but about one magnetic run in fifty ended in another state."}, "notes": ["A learned potential took the relaxation's first steps, and DFT finished it. No distortion of lower symmetry was looked for, except any that an order of spins or orbitals brings, so the crystal may be unstable against one.", "The values with spin–orbit coupling rest on a further run, with no atom moved. All the others leave it out.", "The hull is built from a list of measured and predicted phases of these elements, in the same method. Most of those were relaxed by a learned potential and then loosely by DFT, which in a few left the potential's cell as it was.", "In our tests the cohesive energies of 22 transition metals missed by 0.4 eV per atom on average, and a compound carries its elements' errors in proportion.", "The states at the Fermi level are averaged over about 0.1 eV.", "A label such as Ir1 counts that element's sites, in the structure's order.", "The formation energy is relative to ferromagnetic fcc Ni, hcp Ru and fcc Ir.", "Our list of phases has no other structure of this formula, so none was compared."], "values": {"formation_energy_eV_per_atom": -0.009, "energy_above_hull_meV_per_atom": 30, "cohesive_energy_eV_per_atom": 6.67, "band_gap_eV": 0.0, "states_at_fermi_level_per_eV_per_atom": 0.87, "unenhanced_sommerfeld_coefficient_mJ_per_K2_per_mol_of_atoms": 2.06, "density_g_per_cm3": 19.05, "volume_Å3_per_atom": 13.69, "magnetic_order": "none", "formation_energy_with_spin_orbit_eV_per_atom": -0.017, "band_gap_with_spin_orbit_eV": 0.0, "states_at_fermi_level_with_spin_orbit_per_eV_per_atom": 0.9, "dimensions_of_bonding": 3, "is_polar": false, "nearest_neighbours_Å": {"Ru–Ir": 2.63, "Ir–Ir": 2.65, "Ni–Ir": 2.67}, "neighbours": {"Ni": "8 Ir (6 at 2.67 and 2 at 2.69 Å) and 4 Ru at 2.67 Å [cuboctahedron]", "Ru": "10 Ir at 2.63 to 2.73 Å and 2 Ni at 2.67 Å [cuboctahedron]", "Ir1": "8 Ir at 2.65 to 2.72 Å, 1 Ni at 2.67 Å and 3 Ru at 2.69 Å [cuboctahedron]", "Ir2": "9 Ir at 2.65 to 2.76 Å and 3 Ru (2 at 2.67 and 1 at 2.73 Å) [cuboctahedron]", "Ir3": "4 Ru (1 at 2.63, 2 at 2.68 and 1 at 2.70 Å), 5 Ir (2 at 2.65, 2 at 2.69 and 1 at 2.70 Å) and 3 Ni (2 at 2.67 and 1 at 2.69 Å) [cuboctahedron]"}, "shortest_distances_of_other_pairs_Å": {"Ru–Ru": 3.77, "Ni–Ni": 3.79}, "lowest_mixture_of_other_formulas": [{"formula": "RuIr5", "space_group": "Cmmm", "share_of_atoms": 0.5, "formation_energy_eV_per_atom": -0.038, "structure_is_from": "Alexandria"}, {"formula": "RuIr", "space_group": "Pmma", "share_of_atoms": 0.278, "formation_energy_eV_per_atom": -0.052, "structure_is_from": "our own calculations"}, {"formula": "NiIr", "space_group": "I4_1/amd", "share_of_atoms": 0.222, "formation_energy_eV_per_atom": -0.021, "structure_is_from": "Alexandria"}], "energy_above_that_mixture_meV_per_atom": 30}, "structure": {"cell": {"a": 8.509, "b": 3.791, "c": 8.057, "beta": 108.5}, "sites": [["Ni", "2a", 0, 0, 0], ["Ru", "4i", 0.3324, 0, 0.7813], ["Ir", "4i", 0.0004, 0, 0.3312], ["Ir", "4i", 0.3292, 0, 0.4408], ["Ir", "4i", 0.3328, 0, 0.1073]], "relaxed_in": "r²SCAN", "before_relaxation": {"source": "a calculated one from the Alexandria database", "space_group": "C2/m", "cell": {"a": 8.583, "b": 3.826, "c": 8.134, "beta": 108.51}, "sites": [["Ni", "2a", 0, 0, 0], ["Ru", "4i", 0.3324, 0, 0.781], ["Ir", "4i", 0.0003, 0, 0.3315], ["Ir", "4i", 0.3293, 0, 0.4408], ["Ir", "4i", 0.3327, 0, 0.1074]]}}, "notes_on_the_results": {"notes": ["No lower state came from starting with parallel or opposed spins. The first, coarse run had moments, which died in the relaxation."]}, "run_times": {"relaxation_and_ground_state": ["The learned potential PET-OMat, first guess at the structure, which DFT may not use (9 atoms): 10 s on 4 vCPUs (AMD EPYC).", "r²SCAN single point, 4 runs (9 atoms): from 12 s (320 k-points, light settings) to 14 s (300 k-points, light settings) on 4 vCPUs (AMD EPYC), summing to 53 s.", "r²SCAN single point, 19 runs: from 9 s (9 atoms, 288 k-points, spin-polarised, light settings) to 69 s (18 atoms, 160 k-points, spin-polarised, light settings) on 16 vCPUs, summing to 6.0 min.", "r²SCAN relaxation, 5 runs: from 18 s (9 atoms, 784 k-points, 4 steps) to 53 s (18 atoms, 392 k-points, spin-polarised, 4 steps) on 16 vCPUs (AMD EPYC), summing to 2.5 min.", "r²SCAN single point with band energies (9 atoms, 384 k-points, bands at 482 k-points): 15 s on 16 vCPUs (AMD EPYC).", "r²SCAN single point with density of states (9 atoms, 144 k-points, 1,152-point k-mesh for the density of states): 12 s on 16 vCPUs (AMD EPYC).", "r²SCAN+SOC single point with density of states (9 atoms, 144 k-points, 1,152-point k-mesh for the density of states): 36 s on 16 vCPUs (AMD EPYC).", "Together these used 2.6 vCPU-hours."]}}